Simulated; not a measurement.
{"formula": "BaSrMgAsP", "space_group": "Cmc2_1", "property": "surface energy and band edges", "of": {"face": "(0 2 1)", "terminations": ["BaSrAs, with As at 1.49 Å beneath it as cut", "SrP, with Mg at 0.55 Å beneath it as cut"]}, "method": {"name": "r²SCAN+rVV10 on a slab", "program": "dft"}, "notes": ["The cut breaks 3.9 Ba–P (3.26 Å), 3.9 Sr–As (3.20 Å), 1.9 Mg–As (2.81 Å) and 1.9 Sr–P (2.99 Å) bonds per nm², for the two new faces together.", "The slab's two sides differ, so its energy and stress are their means, and any pair of numbers is in the order of the terminations.", "The slab is bare and stoichiometric. A learned potential (PET-OMat) chose its cut.", "The remaining notes are on the crystal's structure and ground state.", "The gap in r²SCAN+rVV10 is typically 20 to 30% too narrow, by our tests."], "caution": "Some of these results are doubtful; see the notes after them.", "values": {"mean_surface_energy_J_per_m2": null, "ionisation_energy_eV": null, "electron_affinity_eV": null}, "structure": {"cell": {"a": 4.463, "b": 17.176, "c": 7.645}, "sites": [["Ba", "4a", 0, 0.2064, 0], ["Sr", "4a", 0, 0.0351, 0.3307], ["Mg", "4a", 0, 0.4073, 0.1768], ["As", "4a", 0, 0.442, 0.5344], ["P", "4a", 0, 0.1624, 0.5974]], "relaxed_in": "r²SCAN+rVV10", "starting_structure": "a calculated one from the Open Quantum Materials Database", "slab": {"atoms": 40, "thickness_A": 22.8, "surface_cell": {"a": 4.46, "b": 11.71, "gamma": 101.0}}}, "ground_state": {"method": "r²SCAN+rVV10", "program": "dft", "energy_above_hull_meV_per_atom": 0, "magnetic_order": "none"}, "notes_on_the_results": {"notes": ["As cut, the slab has an electric field inside, from a polar cut or from charge that passes between its sides, and it wasn't relaxed. Another termination of this face needn't have one. Such a field tilts a slab's levels, and makes its energy depend on its thickness. So its figures are unreliable, and none is given as a value."], "on_the_method": {"known_error": "None applies, since it gives no value."}}, "run_times": {"this_property": ["The learned potential PET-OMat, first guess at the structure, which DFT may not use (10 atoms): 9 s on 4 vCPUs (AMD EPYC).", "The learned potential PET-OMat, screening and relaxations of candidate slabs, 5 runs (at most 128 atoms): from 28 s (1 face) to 3.9 min (13 faces) on 16 vCPUs, summing to 7.0 min.", "r²SCAN+rVV10 relaxation in a fixed cell, 7 runs (cell with vacuum): from 17 s (20 atoms, 12 k-points, 5 steps) to 7.9 min (80 atoms, 18 k-points, 7 steps) on 16 vCPUs (AMD EPYC), summing to 16 min.", "r²SCAN+rVV10 single point, 6 runs: from 10 s (10 atoms, 60 k-points) to 25 s (20 atoms, 15 k-points, cell with vacuum) on 4 vCPUs, summing to 1.7 min.", "r²SCAN+rVV10 single point, 21 runs: from 10 s (20 atoms, 36 k-points) to 4.9 min (80 atoms, 39 k-points, cell with vacuum) on 16 vCPUs (AMD EPYC), summing to 31 min.", "r²SCAN+rVV10 single point with band energies, 3 runs (cell with vacuum): from 53 s (30 atoms, 15 k-points, bands at 26 k-points) to 6.8 min (80 atoms, 39 k-points, bands at 15 k-points) on 16 vCPUs (AMD EPYC), summing to 11 min.", "r²SCAN+rVV10 single point with band energies, 2 runs (10 atoms, bands at 1 k-point): 8 s (36 k-points) and 10 s (48 k-points) on 4 vCPUs (Intel Xeon).", "HSE06 single point with band energies (10 atoms, 48 k-points, bands at 1 k-point): 34 s on 16 vCPUs (AMD EPYC).", "HSE06 single point, 3 runs (cell with vacuum): from 31 s (20 atoms, 6 k-points) to 4.6 min (60 atoms, 5 k-points) on 16 vCPUs (AMD EPYC), summing to 7.9 min.", "Together these used 20 vCPU-hours.", "These runs were for 6 cuts of its faces together."]}}